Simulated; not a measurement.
{"formula": "SrAg2Zn2", "space_group": "I4/mmm", "property": "Bader charges", "method": {"name": "r²SCAN, with Bader's analysis of the density", "program": "our DFT code", "known_error": "In our tests on over 100 crystals, our DFT code's and VASP's mean charges of an element differed by 0.01 e in the median, and by about 0.3 e at most, in perchlorates, where our DFT code's match a calculation with all the electrons."}, "notes": ["A Bader charge is not an oxidation state: in a salt it's usually smaller, and in an alloy it also counts how the atoms share the space.", "Our own script averages the atoms' charges, and gives any maximum of the density on a bond between two like atoms of a non-metal or metalloid to those atoms.", "Electrons between the atoms, as in an electride, count as an atom's unless the density has a maximum there."], "values": {"mean_charges_e": {"Sr": 1.42, "Ag": -0.58, "Zn": -0.13}, "mean_basin_volumes_Å3": {"Sr": 19.9, "Ag": 24.5, "Zn": 19.6}}, "structure": {"cell": {"a": 4.684, "c": 9.855}, "sites": [["Sr", "2a", 0, 0, 0], ["Ag", "4d", 0, 0.5, 0.25], ["Zn", "4e", 0, 0, 0.3728]], "relaxed_in": "r²SCAN", "starting_structure": "a calculated one from the Open Quantum Materials Database"}, "ground_state": {"method": "r²SCAN", "program": "our DFT code", "energy_above_hull_meV_per_atom": 36, "magnetic_order": "none"}, "run_times": {"this_property": ["Our DFT code, r²SCAN single point with Bader charges (5 atoms, 864 k-points): 14 s on 4 vCPUs (AMD EPYC)."]}}